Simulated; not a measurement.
{"formula": "Cu3P", "space_group": "P-3m1", "property": "orbital make-up of the electronic states", "method": {"name": "r²SCAN, with Löwdin's projections of the states", "program": "our DFT code", "known_error": "In our tests on 61 crystals, our DFT code and VASP agreed within 0.05 eV on a centre and 1 point on a share nine times in ten, but another choice of orbitals often changes a share by 10 to 60% of itself, and typically moves a centre by 0.1 eV, or by 0.3 for an early metal's d and 0.7 for a metal's p."}, "notes": ["Our DFT code projects the states on free atoms' orbitals, made orthogonal by Löwdin's method, and our own script averages over energy, so counts and shares are approximate.", "A shell's centre is the mean energy of the middle 80% of its filled states, over all its element's atoms, and its marks are the means around their 10% and 90% points. Its count includes its share of the bonds, so a formally empty shell has one too.", "Energies are from the Fermi level, and states are counted down to −12 eV, or −17 for P 3p. A shell may have gaps between its marks, so its centre is a mean and needn't be a level. Weight in a distant band can pull a mark far out, and the centre too.", "Densities of states are of both spins, and are converged to about 5%, except beside narrow peaks and in dips. Those at the Fermi level are averaged over about 0.1 eV, so beside a steep edge they take in its tail.", "The rest of the states lies in shells that aren't named, such as most elements' outer s, or in no orbital, as between the atoms. Most metals' empty p shells aren't projected on, so their neighbours' counts and shares take in part of that weight.", "The remaining notes are on the crystal's structure and ground state.", "A real form can lie above another if it is made at high pressure or temperature. DFT can also misrank two forms, as r²SCAN puts rutile above anatase, and hcp Co above bcc."], "caution": "The crystal's structure or ground state is in some doubt; see the notes after the results.", "structure": {"cell": {"a": 4.023, "c": 7.107}, "sites": [["Cu", "2c", 0, 0, 0.2092], ["Cu", "2d", "1/3", "2/3", 0.0575], ["Cu", "2d", "1/3", "2/3", 0.4082], ["P", "2d", "1/3", "2/3", 0.7336]], "relaxed_in": "r²SCAN", "starting_structure": "a calculated one from the Materials Project"}, "values": {"filled_shells": {"Cu 3d": {"electrons_per_atom": 9.7, "centre_eV": -3.74, "lower_mark_eV": -5.3, "upper_mark_eV": -2.5}, "P 3p": {"electrons_per_atom": 4.3, "centre_eV": -5.26, "lower_mark_eV": -8.0, "upper_mark_eV": -1.2}}, "states_at_the_fermi_level_per_eV_per_atom": 0.11, "mean_states_per_eV_per_atom_in_ranges_from_the_fermi_level": {"−1.5 to 0 eV": 0.27, "−0.3 to 0 eV": 0.13, "0 to 0.3 eV": 0.13, "0 to 1.5 eV": 0.22}, "shares_at_the_fermi_level_percent": {"P 3p": 38, "Cu 3d": 28, "the rest": 34}, "states_at_the_fermi_level_per_eV_per_atom_of_its_element": {"Cu 3d": 0.042, "P 3p": 0.17}}, "ground_state": {"method": "r²SCAN", "program": "our DFT code", "energy_above_hull_meV_per_atom": 83, "magnetic_order": "none"}, "notes_on_the_results": {"notes": ["Within 1.5 eV of the Fermi level the density of states, per eV and atom and averaged over about 0.1 eV, is highest (0.58) at the lower end of that range. Within 1.5 eV of the Fermi level it is lowest (0.10) at −0.05 eV.", "The remaining notes are on the crystal's structure and ground state.", "Another structure of this formula, one built by analogy with a form of Cu₃As, in space group I-43d, lies 72 meV per atom below the crystal."]}, "run_times": {"this_property": ["Our DFT code, r²SCAN single point with density of states (8 atoms, 500 k-points, 3,610-point k-mesh for the density of states): 11 s on 16 vCPUs (AMD EPYC)."]}}